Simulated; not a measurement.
{"formula": "Ta2Rh3Zn", "space_group": "P-3m1", "property": "plasma frequency and Fermi velocity", "method": {"name": "r²SCAN", "program": "The DFT code and BoltzTraP2 26.3.1", "known_error": "In our tests on 28 metals, its plasma frequencies missed the measured ones by 13% in the median and were mostly too high, most of all in the magnets Fe and FeSn, at 1.7 and 2.6 times the measured."}, "notes": ["BoltzTraP2 interpolated the bands from 846 irreducible k-points. The sums over the Fermi surface are at 300 K, without spin–orbit coupling. The plasma frequency is Drude's, unscreened. All electrons are taken to have one mean free path λ, which isn't calculated. Correlations that make electrons heavier are left out."], "structure": {"cell": {"a": 4.37, "c": 10.895}, "sites": [["Ta", "1a", 0, 0, 0], ["Ta", "1b", 0, 0, 0.5], ["Ta", "2d", "1/3", "2/3", 0.1628], ["Rh", "2c", 0, 0, 0.2587], ["Rh", "2d", "1/3", "2/3", 0.417], ["Rh", "2d", "1/3", "2/3", 0.8902], ["Zn", "2d", "1/3", "2/3", 0.6565]], "relaxed_in": "r²SCAN", "starting_structure": "a calculated one from the Alexandria database"}, "values": {"plasma_frequency_eV": 2.61, "rms_fermi_velocity_1e5_m_per_s": 2.59, "resistivity_times_mean_free_path_1e-16_ohm_m2": 20.2, "lowest_plasma_frequency_eV": 2.59, "highest_plasma_frequency_eV": 2.62, "resistivity_times_mean_free_path_along_best_axis_1e-16_ohm_m2": 19.7, "resistivity_times_mean_free_path_along_worst_axis_1e-16_ohm_m2": 21.3}, "ground_state": {"method": "r²SCAN", "program": "dft", "energy_above_hull_meV_per_atom": 102, "magnetic_order": "none"}, "notes_on_the_results": {"notes": ["The plasma frequency is 2.62 eV in the ab plane and 2.59 along c, with a root mean square of 2.61. On their own k-mesh, these sums have 0.58 states per eV and atom at the Fermi level.", "The resistivity times λ is 19.7 × 10⁻¹⁶ Ω m² in the ab plane and 21.3 along c, with a harmonic mean of 20.2."]}, "run_times": {"this_property": ["r²SCAN single point with band energies (12 atoms, 243 k-points, bands at 60 k-points): 24 s on 4 vCPUs (Intel Xeon).", "r²SCAN single point with band energies, 6 runs (12 atoms, 243 k-points): from 8 s (bands at 119 k-points) to 46 s (bands at 846 k-points) on 16 vCPUs (Intel Xeon), summing to 2.7 min.", "BoltzTraP2, band interpolation and Boltzmann transport, 4 runs (12 atoms, 6 bands): from 4 s (60 irreducible k-points) to 7 s (846 irreducible k-points) on 4 vCPUs (AMD EPYC), summing to 19 s.", "Together these used 47 vCPU-minutes."]}}